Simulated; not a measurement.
{"formula": "ZrGe", "space_group": "Pnma", "property": "optical response and colour of a metal", "method": {"name": "r²SCAN", "program": "dft", "known_error": "In our tests on 21 metals, its reflectance near 633 nm missed the measured one by 4 percentage points in the median, but by 19 to 28 in copper, TiN and AuAl₂, and in an earlier test by 38 in VN."}, "notes": ["The spectrum is that of independent particles, without local fields or spin–orbit coupling. The free electrons' damping isn't calculated, but taken as 0.1 eV. The transitions between bands are smeared by 0.1 eV, and their lifetimes, which would smooth peaks and dips, are left out.", "A reflectance is a flat surface's at normal incidence, and the colour is that of its mirror reflection in daylight. They and ε are means over polarisations. The film is free-standing and has that mean ε, and the sunlight is AM1.5G. The sphere is far smaller than the wavelength, and a value for a range is a mean over photon energy.", "The lowest plasmon is taken as the first energy at which ε₁ rises through zero with an ε₂ under 2, or under 5 if that zero is sharp. The strongest peak of energy loss can lie far higher. Over 8 eV ε₁ often grazes zero, so the plasmon can be many eV wide, and another zero could have counted. Its energy hasn't been tested against measurement."], "values": {"unscreened_plasma_energy_of_free_electrons_eV": 2.49, "least_unscreened_plasma_energy_over_polarisations_eV": 2.41, "polarisation_of_plasmon_and_onset": "none, as they are those of the mean ε", "lowest_plasmon_eV": 17.72, "interband_onset_eV": null, "reflectance_percent": {"450 nm": 45, "550 nm": 47, "633 nm": 50, "650 nm": 51}, "permittivity_at_633_nm": {"ε1": 2.0, "ε2": 18}, "interband_ε2": {"0.5 eV": 68, "0.75 eV": 54, "1 eV": 36, "1.25 eV": 31, "1.5 eV": 24, "2 eV": 18, "3 eV": 14, "5 eV": 12}, "colour_CIELAB": {"L*": 74, "a*": 1, "b*": 3, "C*": 3}, "sunlight_absorbed_by_an_opaque_piece_percent": 46, "daylight_through_a_10_nm_film_percent": 27, "width_of_hyperbolic_range_eV": 0.0, "absorption_of_a_small_sphere_in_water_um2_per_um3": {"400 to 700 nm": 14, "700 to 1350 nm": 5.3}, "mean_interband_ε2_from_800_to_2500_nm": 41}, "structure": {"cell": {"a": 7.102, "b": 3.916, "c": 5.408}, "sites": [["Zr", "4c", 0.1773, 0.25, 0.1314], ["Ge", "4c", 0.0476, 0.25, 0.6532]], "relaxed_in": "r²SCAN", "starting_structure": "a calculated one from the Materials Project"}, "ground_state": {"method": "r²SCAN", "program": "dft", "energy_above_hull_meV_per_atom": 0, "magnetic_order": "none"}, "notes_on_the_results": {"notes": ["The free electrons' plasma energy is 2.49 eV (2.4 along a, 2.5 along b and 2.6 along c). The mean ε₁ first rises through zero at 0.33 eV, but with an ε₂ of 103 that is too damped to count as a plasmon. The lowest zero that is sharp, or has little loss, is the plasmon at 17.72 eV.", "The mean ε₂ of the transitions between bands is already over 1 at 0.3 eV, the lowest energy that is looked at, so no onset is given. A clear window, in which it stays under 1 just above the plasmon, is looked for only where the plasmon lies under 5 eV.", "At 633 nm, depending on the polarisation, it reflects 51% along a, 48% along b and 53% along c, a contrast of 5 points.", "The absorption of a small sphere of it in water has no strong, clear peak between 0.5 and 5 eV, but rises to 38 μm² per μm³ by 5 eV. The sphere's plasmon needs ε₁ near −3.5 and a small ε₂.", "From 0.85 eV to 1.69 eV, ε₁ is negative for one polarisation and positive for another, and that is the widest of several such stretches. But to count as hyperbolic it has to be larger in size than ε₂ in both, and no such range is 0.05 eV wide. Within that stretch it comes nearest at 1.40 eV, where ε is 2.3 + 27i along a, −6.9 + 25i along b and 4.5 + 27i along c."]}, "run_times": {"this_property": ["r²SCAN single point with independent-particle optics (8 atoms, 384 k-points, 65 empty bands): 23 min on 4 vCPUs (AMD EPYC)."]}}